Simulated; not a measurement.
{"material": "amorphous SiO₂/largely crystalline HfO₂ with an oxide layer of 50% Ac and 50% P", "family": "dipole layers between amorphous silica and largely crystalline hafnia", "design": {"dopant": "P", "codopant": "Ac", "share": 50}, "added_cations_1e14_per_cm2": {"Ac": 3.63, "P": 3.63}, "method": "Learned potentials made this structure. NEP89 quenched the two films, and PET-MAD relaxed them, and then, with every mass set to 25 u, melted the middle of the stack at 5000 K, held it at 3200 K for 4.5 ps, cooled it to 1400 K in 9 ps and then to 100 K, and relaxed it. r²SCAN at 500 eV (PAW, Γ point, dipole correction) then relaxed it for up to 12 steps, towards 0.12 eV/Å. Atoms tagged 0 stayed where the potentials put them, and those tagged 2 moved as one body. The undoped stacks' and crystalline oxides' values were calculated beforehand in the DFT code, with the same PAW files. A threshold shift is the vacuum step of a blank, which is the same stack with a layer of HfO₂, less this stack's. In trials with P alone, no chain of bonds joined the silica to the hafnia in 3 of 16 cells. The shift of such a cell is that of two separate faces with the oxide between them, and not of a bonded gate stack.", "check_against_measurements": "This method missed its check: for six elements, differences between mean shifts were 0.32 V off, where 0.25 was allowed and predicting no change gives 0.44. That supports a large change's direction, and not its size. The other quantities are unchecked. No measured shift was compared for Ac. No measured shift was compared for P.", "limits": "There is no silicon channel, gate metal or fixed charge, and the layer was put at the interface by hand. The potentials have no explicit long-range electrostatics. PET-MAD's energies favour large dipoles more than r²SCAN's do, so it probably exaggerates differences between layers. The slab's free faces can set its gap. The melt's height is fixed by an assumed volume for each oxide, which the added thickness mostly repeats.", "note": "This is one small glass. Its step scatters from glass to glass by 0.6 to 1.2 V, depending on the layer, so only the mean of many is a prediction. A state's shares are as the DFT code divides it among the atoms, and another division would give other shares.", "zero_of_the_shifts": "The blank only adds HfO₂ to HfO₂, which should shift nothing, yet its vacuum step lies 0.26 ± 0.05 V from that of the stack with no layer, for an unknown cause. So the zero of these shifts is unsure by about that much, and those from the blank were mostly more negative than the measured ones.", "threshold_shift_of_all_cells_V": {"mean": -0.328, "standard_error": 0.091, "cells": 127, "mean_from_the_stack_with_no_layer": -0.067}, "r2SCAN": {"vacuum_step_hafnia_less_silica_eV": -0.982, "slab_gap_eV": 4.35, "highest_filled_state_shares": {"Si": 0.0, "O": 0.94, "Hf": 0.06, "P": 0.0, "Ac": 0.0}, "lowest_empty_state_shares": {"Si": 0.0, "O": 0.4, "Hf": 0.6, "P": 0.0, "Ac": 0.0}, "threshold_shift_V": -0.993, "largest_force_left_eV_per_angstrom": 0.421, "dopants": {"Ac": {"effective_coordination_number": 5.62, "oxygen_bond_angstrom": 2.552, "share_of_its_oxygens_on_Si": 0.33, "share_of_its_oxygens_on_Hf": 0.33}, "P": {"effective_coordination_number": 3.95, "oxygen_bond_angstrom": 1.542, "share_of_its_oxygens_on_Si": 0.0, "share_of_its_oxygens_on_Hf": 0.5}}, "Si_O_Si_bridges": 45, "oxygens_on_one_Si": 5, "O_O_bonds": 0}, "structure_from_the_learned_potentials": {"cell_angstrom": [10.5, 10.5, 30.0], "elements": "Si Si O O O Si O Si Si O O Si O O Si O O O O O O Si O O Si Si Si Si O O O Si O O O O Si O Si O O O O O Si O O O Si O O Si O Si O O Si O O O Si O Si O O O O O Si O Si O O O O Hf O Hf O Hf O O Hf O Hf Hf O O Hf O O O Hf O Hf O Hf O O O Hf O Hf O Hf Hf O Hf O O O O O O O O O O O O Hf O O O O Hf Hf O O Hf O O O Hf Hf Hf O Hf O O Hf O O O O P O O O O O O Ac O O O O P P O O O Ac Ac P Ac O O", "tags": "011011000100011110110110101111011001110111111100100100111010000011000100212111112222122221121212211111221112212111212121221212121222212221112211111111111111111111111111", "positions_angstrom": [[5.265, 9.789, 6.145], [7.597, 5.739, 9.202], [0.858, 6.155, 13.578], [4.364, 3.748, 6.55], [8.658, 5.217, 10.32], [1.207, 4.92, 12.664], [2.082, 4.79, 7.201], [4.171, 7.804, 8.159], [0.012, 1.104, 6.872], [4.137, 10.016, 11.644], [4.382, 6.175, 7.878], [0.307, 8.926, 5.881], [2.952, 1.602, 7.355], [9.96, 1.139, 12.94], [9.244, 8.9, 11.096], [8.113, 2.934, 12.951], [6.573, 6.196, 12.855], [5.263, 8.869, 7.523], [9.81, 2.941, 10.906], [8.168, 10.107, 11.227], [6.665, 4.502, 8.671], [4.468, 8.481, 11.311], [1.803, 2.934, 9.096], [0.81, 10.486, 5.984], [7.137, 10.072, 12.506], [8.231, 9.89, 6.118], [0.482, 10.371, 12.997], [7.04, 7.146, 11.718], [2.879, 4.532, 12.593], [1.926, 0.438, 12.581], [0.596, 0.721, 8.37], [6.685, 2.562, 12.236], [0.314, 3.617, 13.196], [3.448, 6.298, 5.509], [4.139, 8.991, 5.219], [8.586, 7.654, 11.977], [3.023, 0.642, 11.441], [6.786, 2.756, 10.636], [2.056, 1.378, 8.688], [3.939, 7.392, 12.294], [9.443, 8.306, 9.646], [7.727, 9.699, 13.917], [6.75, 6.781, 10.156], [5.415, 3.477, 12.708], [10.062, 4.417, 10.257], [3.53, 2.134, 11.641], [1.498, 8.148, 5.09], [10.365, 4.466, 8.677], [9.692, 2.658, 12.507], [6.758, 9.815, 5.459], [2.825, 8.132, 7.3], [5.801, 3.465, 9.562], [8.307, 6.558, 7.97], [2.994, 7.885, 5.692], [4.194, 8.128, 9.75], [2.625, 0.488, 9.883], [4.03, 3.635, 11.832], [8.932, 0.849, 6.509], [0.118, 9.31, 11.784], [9.318, 9.075, 5.191], [3.603, 5.219, 6.77], [0.397, 2.699, 6.762], [4.455, 2.186, 7.157], [5.073, 0.924, 6.32], [4.553, 4.167, 10.372], [0.745, 5.129, 11.102], [5.297, 2.321, 8.556], [10.45, 8.149, 7.299], [1.056, 3.74, 7.87], [6.174, 8.669, 11.813], [9.045, 8.014, 8.128], [8.076, 9.159, 7.55], [2.1, 5.641, 24.851], [3.753, 9.786, 19.263], [9.096, 5.641, 24.847], [8.901, 8.577, 19.43], [9.183, 2.952, 17.301], [3.606, 5.633, 20.81], [1.911, 6.142, 19.188], [7.335, 0.718, 20.788], [9.089, 2.832, 24.907], [2.095, 0.39, 24.857], [0.347, 1.682, 24.485], [0.351, 0.429, 22.901], [9.052, 3.184, 19.514], [9.103, 9.52, 23.387], [9.101, 0.392, 24.858], [0.346, 3.155, 23.098], [3.848, 6.931, 24.483], [7.288, 9.921, 19.149], [7.091, 7.596, 20.252], [5.598, 8.081, 24.91], [7.526, 5.765, 20.804], [5.594, 0.39, 24.843], [2.247, 8.283, 19.777], [7.356, 0.424, 22.901], [2.099, 4.268, 23.38], [9.16, 4.5, 21.235], [2.089, 4.382, 21.316], [2.012, 1.582, 20.31], [5.652, 3.231, 19.424], [5.602, 9.861, 21.203], [9.093, 4.266, 23.381], [7.334, 5.677, 22.901], [0.528, 5.61, 20.75], [3.809, 0.783, 20.724], [9.165, 1.786, 21.002], [5.591, 4.27, 23.384], [2.1, 2.833, 24.908], [1.933, 7.049, 21.344], [2.098, 8.083, 24.909], [4.381, 1.664, 18.86], [1.2, 2.406, 17.129], [5.588, 1.962, 21.046], [7.352, 8.401, 23.098], [8.988, 9.721, 21.159], [5.593, 5.639, 24.862], [0.375, 9.262, 19.404], [3.836, 0.422, 22.896], [0.35, 4.175, 19.143], [5.599, 9.512, 23.38], [5.591, 2.831, 24.908], [2.13, 9.765, 21.267], [3.849, 8.397, 23.09], [9.439, 6.794, 20.144], [3.843, 1.681, 24.477], [2.155, 4.428, 18.078], [3.845, 3.145, 23.082], [5.593, 4.803, 21.1], [7.347, 6.93, 24.485], [0.351, 8.401, 23.088], [0.352, 5.678, 22.896], [7.341, 3.151, 23.088], [0.39, 0.487, 20.709], [0.351, 6.934, 24.479], [2.1, 9.519, 23.382], [3.852, 5.674, 22.899], [5.573, 8.699, 19.492], [5.938, 3.26, 17.284], [4.202, 7.395, 20.097], [7.344, 1.684, 24.479], [9.103, 8.081, 24.91], [3.849, 4.36, 19.178], [7.35, 1.988, 19.141], [2.597, 5.879, 16.695], [2.146, 7.384, 16.491], [8.294, 8.17, 17.371], [7.434, 4.498, 19.285], [0.411, 9.566, 14.349], [2.961, 7.903, 15.315], [10.189, 1.357, 18.806], [2.514, 8.33, 17.673], [7.371, 1.08, 16.358], [4.931, 1.647, 15.746], [0.631, 7.371, 16.375], [6.301, 9.516, 16.5], [5.859, 7.507, 17.799], [4.83, 3.148, 16.21], [6.842, 8.082, 16.765], [6.355, 0.991, 12.558], [3.415, 3.247, 16.801], [5.057, 4.172, 15.151], [4.669, 6.393, 14.302], [9.668, 7.642, 14.543], [10.279, 1.857, 17.324], [3.103, 0.604, 17.213], [6.886, 7.243, 15.501], [9.869, 0.752, 16.375]]}, "structure_after_r2SCAN": {"cell_angstrom": [10.5, 10.5, 30.0], "elements": "Si Si O O O Si O Si Si O O Si O O Si O O O O O O Si O O Si Si Si Si O O O Si O O O O Si O Si O O O O O Si O O O Si O O Si O Si O O Si O O O Si O Si O O O O O Si O Si O O O O Hf O Hf O Hf O O Hf O Hf Hf O O Hf O O O Hf O Hf O Hf O O O Hf O Hf O Hf Hf O Hf O O O O O O O O O O O O Hf O O O O Hf Hf O O Hf O O O Hf Hf Hf O Hf O O Hf O O O O P O O O O O O Ac O O O O P P O O O Ac Ac P Ac O O", "tags": "011011000100011110110110101111011001110111111100100100111010000011000100212111112222122221121212211111221112212111212121221212121222212221112211111111111111111111111111", "positions_angstrom": [[5.265, 9.789, 6.145], [7.599, 5.735, 9.209], [0.868, 6.13, 13.482], [4.364, 3.748, 6.55], [8.652, 5.182, 10.312], [1.185, 4.853, 12.628], [2.082, 4.79, 7.201], [4.171, 7.804, 8.159], [0.012, 1.104, 6.872], [3.945, 9.799, 11.751], [4.382, 6.175, 7.878], [0.307, 8.926, 5.881], [2.952, 1.602, 7.355], [9.885, 1.109, 12.99], [9.23, 8.92, 11.102], [8.078, 2.945, 12.921], [6.735, 6.099, 12.855], [5.263, 8.869, 7.523], [9.783, 2.88, 10.895], [8.138, 10.099, 11.293], [6.665, 4.502, 8.671], [4.45, 8.323, 11.352], [1.803, 2.929, 9.097], [0.81, 10.486, 5.984], [7.094, 10.008, 12.566], [8.231, 9.89, 6.118], [0.511, 10.427, 12.979], [7.058, 7.117, 11.735], [2.824, 4.335, 12.534], [1.835, 0.665, 12.421], [0.596, 0.721, 8.37], [6.656, 2.519, 12.262], [0.268, 3.585, 13.181], [3.448, 6.298, 5.509], [4.139, 8.991, 5.219], [8.606, 7.645, 11.94], [3.044, 0.564, 11.384], [6.743, 2.724, 10.656], [2.056, 1.378, 8.688], [4.07, 7.129, 12.274], [9.445, 8.367, 9.633], [7.633, 9.516, 13.965], [6.76, 6.775, 10.158], [5.38, 3.479, 12.715], [10.042, 4.36, 10.253], [3.767, 1.979, 11.509], [1.498, 8.148, 5.09], [10.365, 4.466, 8.677], [9.644, 2.624, 12.51], [6.758, 9.815, 5.459], [2.825, 8.132, 7.3], [5.807, 3.458, 9.564], [8.307, 6.558, 7.97], [2.994, 7.885, 5.692], [4.191, 8.099, 9.751], [2.684, 0.434, 9.812], [4.017, 3.53, 11.763], [8.932, 0.849, 6.509], [0.097, 9.331, 11.81], [9.318, 9.075, 5.191], [3.603, 5.219, 6.77], [0.397, 2.699, 6.762], [4.455, 2.186, 7.157], [5.073, 0.924, 6.32], [4.545, 4.16, 10.349], [0.742, 5.057, 11.065], [5.297, 2.321, 8.556], [10.45, 8.149, 7.299], [1.056, 3.74, 7.87], [6.151, 8.621, 11.822], [9.045, 8.014, 8.128], [8.076, 9.159, 7.55], [1.902, 4.758, 25.03], [3.53, 8.923, 19.402], [8.898, 4.758, 25.027], [8.696, 7.721, 19.637], [9.078, 1.982, 17.507], [3.412, 4.781, 20.973], [1.772, 5.23, 19.396], [7.125, -0.126, 21.001], [8.891, 1.948, 25.086], [1.896, -0.493, 25.036], [0.149, 0.799, 24.664], [0.153, -0.454, 23.081], [8.887, 2.31, 19.718], [8.904, 8.637, 23.567], [8.902, -0.491, 25.038], [0.148, 2.272, 23.278], [3.65, 6.048, 24.663], [7.12, 9.121, 19.383], [6.894, 6.765, 20.433], [5.399, 7.198, 25.09], [7.344, 4.92, 20.966], [5.395, -0.493, 25.023], [2.062, 7.402, 19.93], [7.157, -0.46, 23.08], [1.9, 3.385, 23.559], [8.974, 3.63, 21.424], [1.896, 3.521, 21.51], [1.824, 0.734, 20.615], [5.443, 2.41, 19.606], [5.389, 8.977, 21.359], [8.895, 3.383, 23.561], [7.136, 4.794, 23.081], [0.342, 4.738, 20.926], [3.624, -0.09, 20.876], [8.953, 0.924, 21.218], [5.393, 3.387, 23.563], [1.902, 1.95, 25.087], [1.729, 6.179, 21.516], [1.9, 7.2, 25.089], [4.248, 0.773, 19.023], [1.063, 1.336, 17.338], [5.392, 1.113, 21.236], [7.154, 7.518, 23.278], [8.803, 8.844, 21.368], [5.395, 4.756, 25.041], [0.179, 8.358, 19.609], [3.638, -0.462, 23.075], [0.168, 3.295, 19.322], [5.4, 8.629, 23.56], [5.392, 1.948, 25.087], [1.948, 8.87, 21.448], [3.651, 7.514, 23.27], [9.227, 5.903, 20.298], [3.645, 0.798, 24.657], [1.951, 3.542, 18.232], [3.647, 2.262, 23.262], [5.403, 3.942, 21.274], [7.149, 6.047, 24.665], [0.153, 7.518, 23.268], [0.154, 4.795, 23.076], [7.142, 2.268, 23.268], [0.221, -0.408, 20.914], [0.152, 6.051, 24.659], [1.901, 8.636, 23.561], [3.654, 4.791, 23.079], [5.363, 7.862, 19.587], [5.738, 2.531, 17.48], [4.031, 6.553, 20.281], [7.145, 0.801, 24.659], [8.905, 7.198, 25.09], [3.653, 3.483, 19.356], [7.158, 1.15, 19.324], [2.058, 4.975, 16.828], [1.969, 6.526, 16.59], [8.015, 7.533, 17.555], [7.269, 3.633, 19.479], [0.67, 9.604, 14.324], [3.009, 6.934, 15.559], [10.016, 0.449, 19.076], [2.331, 7.363, 17.856], [7.128, 0.24, 16.946], [4.858, 0.93, 15.876], [0.523, 6.863, 16.275], [5.743, 8.695, 17.16], [5.773, 6.441, 18.031], [4.662, 2.418, 16.358], [6.549, 7.312, 17.038], [6.334, 0.947, 12.59], [3.234, 2.41, 16.947], [4.85, 3.487, 15.337], [4.758, 5.781, 14.233], [9.74, 7.681, 14.474], [10.134, 0.842, 17.562], [3.076, -0.334, 17.217], [6.6, 6.812, 15.613], [9.639, -0.303, 16.71]]}, "run_times": ["melt and quench of 2 cells with the learned potential PET-MAD, 64 runs (168 atoms): 2,144 to 7,727 s each on 4 vCPUs (AMD EPYC, Intel Xeon).", "r²SCAN relaxation, 127 runs (168 atoms): 392 to 2,006 s each on 16 vCPUs (AMD EPYC, Intel Xeon).", "HSE06 single point, 4 runs (168 atoms): 931 to 1,715 s each on 16 vCPUs (AMD EPYC, Intel Xeon)."]}